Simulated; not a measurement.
{"formula": "Pd9Cu2Au", "space_group": "P4/mmm", "property": "magnetocrystalline anisotropy and orbital moments", "method": {"name": "r²SCAN with spin–orbit coupling, by second variation with a local stand-in for r²SCAN's exchange–correlation kernel in the spins' response", "program": "dft", "known_error": "On 20 ferromagnetic metals in our tests, given their measured structures and orders, it had the measured easy direction for 15 and the anisotropy constant within a factor of two for 10, but another order can reverse its sign."}, "notes": ["Orbital moments are means over a site's atoms, within atomic spheres, in second variation, and positive where parallel to the atom's spin.", "With so heavy an element, second variation can be a third off a self-consistent result.", "The finest k-mesh has 2,304 points, with 104 empty bands and a smearing of 0.1 eV.", "The anisotropy is for 0 K, and includes the dipolar energy. We haven't tested the orbital moments against measurements.", "An element's sites are numbered as they come in the structure."], "caution": "Some of these results are doubtful; see the notes after them.", "structure": {"cell": {"a": 3.887, "c": 11.604}, "sites": [["Pd", "1a", 0, 0, 0], ["Pd", "2e", 0, 0.5, 0.5], ["Pd", "2g", 0, 0, 0.3385], ["Pd", "4i", 0, 0.5, 0.1762], ["Cu", "2h", 0.5, 0.5, 0.3376], ["Au", "1c", 0.5, 0.5, 0]], "relaxed_in": "r²SCAN", "starting_structure": "a calculated one from the Alexandria database"}, "values": {"anisotropy_constant_MJ_per_m3": -0.0053, "anisotropy_energy_meV_per_magnetic_atom": -0.0007, "easy_plane_at_right_angles_to": "c", "direction_is_clear_of_the_k_point_error": false, "spin_magnetisation_T": 0.08, "orbital_moments_μB": {"spins along c": {"Pd1": 0.01, "Pd2": 0.015, "Pd3": 0.012, "Pd4": 0.01, "Au": 0.007}, "spins along a": {"Pd1": 0.008, "Pd2": 0.013, "Pd3": 0.011, "Pd4": 0.011, "Au": 0.004}}}, "ground_state": {"method": "r²SCAN", "program": "dft", "energy_above_hull_meV_per_atom": 2, "magnetic_order": "ferromagnetic", "kind_of_order_is_decided_in_this_method": false}, "notes_on_the_results": {"notes": ["Spin–orbit coupling is added to the collinear state by second variation. In r²SCAN the spin moments within atomic spheres are Pd1 0.10, Pd2 0.16, Pd3 0.14, Pd4 0.12 μB.", "The spins come out lying in the plane at right angles to c. Along c they cost 0.0007 meV per magnetic atom more, so K = −0.005 MJ/m³, to within about 0.058 from the k-points and their smearing. K is too near its error, so which direction is easier isn't settled.", "In meV per magnetic atom, the energy along a less that along c is made of −0.0007 from spin–orbit coupling in second variation and +0.0000 from the dipolar fields of every atom's moment (without a sample's shape). Half the change in each element's spin–orbit energy is Pd −0.0007, Cu −0.0003, Au +0.0001. That splits what two elements cause together equally between them, and would add up to the first part if second order were exact.", "The anisotropy field 2|K|/M would be 0.170 T, but no field, magnetic hardness or energy product is given as a value, since K's sign isn't settled.", "The remaining notes are on the crystal's structure and ground state.", "The magnetic order is undecided, since the lowest states are too close to rank with confidence. DFT often gives a metal weak moments that the real one lacks, so this one's may not be real."]}, "run_times": {"this_property": ["r²SCAN single point with force-theorem magnetic anisotropy, 2 runs (12 atoms, 288 k-points, spin-polarised): 58 s and 1.8 min (2,304-point k-mesh for the non-self-consistent bands) on 16 vCPUs (AMD EPYC).", "pymatgen, Ewald sums of magnetic dipoles: 1 s on 4 vCPUs (AMD EPYC).", "Together these used 44 vCPU-minutes."]}}